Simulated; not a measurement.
{"material": "amorphous As₉S₈₅Se₆", "nominal_atomic_percent": {"As": 9.0, "S": 85.0, "Se": 6.0}, "how_its_cells_were_made": "A learned potential (a NEP) cooled 6 melts of about 100 atoms (starting temperature 1200 K) at 0.7 K/ps, under 0.3 GPa, and another, PET-MAD, annealed them. VASP, in r²SCAN+rVV10 without spin, then relaxed each glass's atoms and volume at 0 K. The melts were cooled under a load, which was chosen to bring six trial glasses near their measured densities. So fast a quench leaves more disorder than a real glass has, and the composition may really crystallise or unmix.", "cell": "Number 1 of 6. One cell's values scatter about the glass's.", "atoms_in_the_cell": {"As": 10, "S": 88, "Se": 6}, "structure": {"method": "A learned potential's quench, last relaxed in r²SCAN+rVV10 by our DFT code.", "cubic_cell_side_angstrom": 14.323, "positions_angstrom": {"As": [[12.64, 7.3, 0.53], [2.21, 10.73, 12.2], [13.92, 10.45, 0.09], [5.51, 11.92, 10.3], [5.63, 2.47, 12.06], [1.29, 3.69, 0.26], [13.53, 11.96, 5.86], [0.84, 10.03, 8.92], [7.01, 1.94, 4.88], [4.03, 10.85, 4.02]], "S": [[10.24, 13.01, 10.55], [6.84, 12.88, 3.89], [4.06, 1.88, 13.58], [12.12, 3.69, 5.45], [10.91, 10.13, 8.98], [2.23, 12.71, 7.13], [7.75, 2.45, 0.5], [8.48, 13.8, 9.84], [13.06, 13.51, 4.22], [13.69, 2.44, 0.08], [9.9, 12.26, 13.9], [6.3, 6.05, 4.13], [4.5, 0.52, 3.16], [11.01, 6.5, 13.33], [13.33, 12.34, 1.25], [12.02, 12.75, 7.42], [0.59, 4.9, 2.07], [12.87, 1.57, 10.68], [2.2, 6.11, 2.53], [3.98, 9.85, 1.96], [13.79, 6.55, 7.58], [11.92, 8.68, 5.77], [12.47, 10.32, 4.65], [9.4, 9.5, 2.73], [12.18, 1.77, 6.11], [5.06, 4.08, 7.88], [2.57, 8.83, 8.12], [0.2, 0.66, 13.73], [3.51, 8.75, 4.93], [9.96, 3.22, 10.36], [11.58, 6.73, 2.47], [7.27, 7.19, 13.78], [12.0, 9.44, 0.75], [8.81, 4.71, 7.64], [1.9, 8.71, 6.12], [6.13, 4.31, 9.57], [6.93, 3.74, 13.43], [1.36, 2.82, 9.23], [3.77, 9.04, 11.85], [6.95, 9.85, 5.01], [8.58, 8.78, 13.62], [4.19, 12.1, 7.34], [2.25, 13.47, 5.23], [13.02, 9.32, 11.43], [0.55, 13.69, 0.99], [10.03, 10.99, 10.7], [10.17, 1.12, 12.92], [9.27, 2.86, 6.84], [3.05, 5.33, 4.25], [7.78, 6.28, 1.2], [4.56, 6.1, 7.33], [7.38, 9.12, 9.93], [8.85, 9.1, 4.64], [9.76, 2.5, 0.07], [5.88, 7.83, 9.62], [8.84, 12.38, 1.34], [7.62, 1.64, 7.06], [4.94, 1.06, 5.1], [11.51, 4.66, 2.11], [1.96, 11.61, 10.15], [5.11, 13.43, 8.62], [5.6, 12.46, 0.72], [11.29, 1.89, 9.43], [10.1, 8.04, 12.41], [3.32, 2.01, 2.33], [4.89, 4.54, 3.81], [3.43, 7.94, 13.56], [13.8, 0.82, 5.23], [7.14, 11.76, 5.68], [11.15, 13.89, 13.85], [1.46, 7.33, 13.76], [10.18, 12.45, 6.71], [6.38, 7.24, 2.51], [4.83, 4.43, 11.2], [1.24, 5.59, 7.43], [3.66, 12.83, 0.46], [6.95, 10.88, 8.92], [10.03, 11.5, 2.76], [0.48, 8.62, 10.67], [10.16, 4.89, 9.24], [6.22, 7.18, 7.59], [0.86, 3.55, 7.38], [13.24, 11.15, 12.34], [8.11, 0.12, 3.9], [9.74, 10.41, 7.41], [5.74, 10.34, 1.11], [14.17, 3.18, 10.57], [4.48, 3.03, 0.98]], "Se": [[0.95, 5.4, 12.78], [3.25, 12.91, 12.59], [1.85, 11.8, 3.84], [13.09, 6.86, 5.41], [10.49, 3.93, 3.87], [7.01, 13.45, 11.45]]}}, "density": {"method": "The volume that VASP's r²SCAN+rVV10 gave after the learned potential's quench.", "known_error": "It was about 4% under the measured density in 32 chalcogenide glasses and films.", "g_per_cm3": 2.29}, "thermal_conductivity": {"method": "Calculated by the harmonic theory of Allen and Feldman, in r²SCAN+rVV10 without spin, by our plane-wave PAW DFT code. That relaxed the cell's atoms again at its volume, to 0.003 eV/Å, and found its force constants by perturbation theory, at 300 eV and Γ. They were interpolated to 4×4×4 wavevectors, with the long-ranged forces of the Born charges. A mode's diffusivity sums its couplings to the others by the heat flux, and we gave that sum's delta function a Gaussian's standard deviation of 0.58 meV, which is four spacings of the lower half of the modes. The modes have Bose–Einstein statistics, and the structure is frozen at every temperature. Anharmonicity, the long free paths of sound waves, any electrons' heat and a film's interfaces are left out.", "known_error": "It usually reads low, and it failed its check on changes. For about 35 chalcogenide glasses and films at room temperature, it gave a median of about 0.75 of the measured value, and 0.6 to 1.15 for eight in ten. Most bulk selenides read about 0.7, as did Ge₂Sb₂Te₅, the best-measured film, while one laboratory's films and two Te-rich glasses mostly read high. It followed the changes among bulk Ge–Ga–Se glasses, but among like tellurides it did worse than assuming none. Other temperatures are unchecked, and many such glasses soften or crystallise below 600 K.", "at_300_k_w_per_m_k": 0.162, "along_x_y_and_z_at_300_k_w_per_m_k": [0.145, 0.17, 0.17], "by_temperature_w_per_m_k": {"100 K": 0.145, "150 K": 0.154, "200 K": 0.158, "250 K": 0.161, "300 K": 0.162, "400 K": 0.163, "500 K": 0.164, "600 K": 0.164}}, "dielectric_response": {"method": "Perturbation theory in r²SCAN+rVV10 by our DFT code, on one shifted k-point, with the ions' part from the harmonic modes at Γ. One soft mode can dominate that part in a cell.", "known_error": "These weren't checked against measurements, and defect levels in a quenched cell's gap can inflate them. In 99 chalcogenide cells the electronic constant was a median 6% above that of a method in VASP, and the static one 9%.", "electronic_dielectric_constant": 4.92, "static_dielectric_constant": 5.49, "mean_born_charges_e": {"As": 1.52, "S": -0.15, "Se": -0.33}}, "run_times": ["r²SCAN+rVV10 relaxation, perturbation theory with a field and Allen–Feldman sums in our DFT code (104 atoms): 612 s on 16 vCPUs (AMD EPYC)."]}